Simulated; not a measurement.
{"formula": "Ca3MgIn", "space_group": "Cmcm", "property": "surface energy and work function", "of": {"face": "(0 1 0)", "termination": "2 Ca, with MgIn at 1.89 Å beneath it as cut"}, "method": {"name": "r²SCAN on a slab", "program": "dft", "known_error": "In our r²SCAN tests, work functions were 0.2 eV too low on average and up to 0.7 (37 faces of 16 crystals), and five elements' mean surface energies within 21% of measurement; compounds' are untested."}, "notes": ["The surface stress is rough: in our test on one face of a metal, it went from 0.8 to 1.9 N/m with the mesh and the thickness.", "The cut breaks 26.4 Ca–Ca (3.96 to 3.97 Å) bonds per nm², for the two new faces together.", "The slab is bare and stoichiometric. A learned potential (PET-OMat) chose its cut and starting positions, from which r²SCAN relaxed it. A reconstruction may have been missed, and no other thickness was tried."], "values": {"surface_energy_J_per_m2": 0.47, "work_function_eV": 2.74, "tensile_surface_stress_averaged_over_directions_N_per_m": 0.3, "outer_atoms_move_out_from_slab_middle_A": {"Ca": -0.05}}, "structure": {"cell": {"a": 5.508, "b": 20.999, "c": 5.508}, "sites": [["Ca", "4c", 0, 0.0682, 0.25], ["Ca", "4c", 0, 0.2499, 0.25], ["Ca", "4c", 0, 0.4324, 0.25], ["Mg", "4c", 0, 0.6576, 0.25], ["In", "4c", 0, 0.8418, 0.25]], "relaxed_in": "r²SCAN", "starting_structure": "a calculated one from the Alexandria database", "slab": {"atoms": 10, "thickness_A": 10.5, "surface_cell": {"a": 5.51, "b": 5.51, "gamma": 90.0}}}, "ground_state": {"method": "r²SCAN", "program": "dft", "energy_above_hull_meV_per_atom": 47, "magnetic_order": "none"}, "run_times": {"this_property": ["The learned potential PET-OMat, first guess at the structure, which DFT may not use (10 atoms): 8 s on 4 vCPUs (AMD EPYC).", "The learned potential PET-OMat, screening and relaxations of candidate slabs, 3 runs (at most 112 atoms): from 21 s (1 face) to 3.6 min (14 faces) on 16 vCPUs (AMD EPYC), summing to 4.8 min.", "r²SCAN relaxation in a fixed cell, 4 runs (cell with vacuum): from 16 s (10 atoms, 49 k-points, 3 steps) to 92 s (30 atoms, 28 k-points, 4 steps) on 16 vCPUs (Intel Xeon), summing to 4.3 min.", "r²SCAN single point (10 atoms, 100 k-points, cell with vacuum): 54 s on 4 vCPUs (Intel Xeon).", "r²SCAN single point, 6 runs: from 23 s (10 atoms, 600 k-points) to 97 s (30 atoms, 50 k-points, cell with vacuum) on 16 vCPUs, summing to 4.9 min.", "Together these used 3.8 vCPU-hours.", "These runs were for 4 cuts of its faces together."]}}